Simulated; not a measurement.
{"what": "Modifying a surface, as before an etch: added HCl, on a rearranged form of amorphous SiO₂ with free OH", "coverage": "4 HCl molecules in the cell, which is 2.8 per nm²", "series": "The coverage changes, through 1, 2, 4, 6 and 8 in the cell.", "method": "Plane-wave PAW DFT in our DFT code, with a smooth cutoff centred on 570 eV, a Γ-centred 2×2 mesh, a dipole correction, and Gaussian smearing of 0.02 eV, extrapolated to zero. Slabs and gases were relaxed in r²SCAN+rVV10. RPBE, rev-vdW-DF2 and HSE06 are single points on the r²SCAN+rVV10 structures and lattice, and of those only rev-vdW-DF2 has dispersion. The cell keeps the untreated lattice, so a modified layer can be strained. Energies have no zero-point, thermal or spin–orbit terms, and none is a barrier. Each slab's energy had a search for lower electronic states, spin-polarised ones included (a lighter one in HSE06). Each gas is the lowest of a few shapes, in each functional's own lowest spin, which needn't be the measured ground state.", "starting_surface": "H₈O₅₈Si₂₉, over 145.1 Å². The slab was cut from a glass that the learned potential PET-MAD-S 1.6 quenched from the melt, and that r²SCAN+rVV10 relaxed to zero stress. Its lower part is held, and the cut bonds there are capped with H or OH. That potential chose which silanols to condense, and annealed the top, and r²SCAN+rVV10 then chose among several forms. This is one patch of 1.5 nm² of one glass, whose sites differ from each other and from other patches'. It has strained small rings, and hollows about 5 Å deep. Its two silanols are a vicinal pair, with no hydrogen bond. One top Si is strongly flattened, and may be unusually reactive. All that, and any count in its name, describes the surface as it was first made. A further search with nothing added, on learned potentials and then in DFT, found a rearranged form, which is the start here. Its energy against the first, in eV a cell, is -2.41 in r²SCAN+rVV10, -2.19 in RPBE and -2.13 in rev-vdW-DF2. Back bonds broken: 4 Si–O. New ones: 4 Si–O. Pairs of tetrahedra that share an edge, which may be unusually reactive: 1, against 0 at first. Atoms other than H, N, O, S and halogens that lie over 1.2 Å from the first places that they best match: 4 Si (up to 2.7 Å; 1 lifted, by up to 1.6). Its top, from which heights count, lies 1.7 Å above the first form's. A real surface needn't have this form.", "search": "Basin hopping with short anneals, on the learned potentials PET-MAD-XS and PET-MAD-S (1.6), which have no spin, tried 4,979 structures, with the added atoms on the surface, in its bonds and beneath it. From the lowest, 200 more were tried on another learned potential. The lowest from a search that began on the surface as it was first made was a start and a candidate too. The lowest structures at a neighbouring coverage (after a further search) and with other added elements were also tried here, first on a learned potential. The structure shown was missed by this coverage's own search, and taken from another calculation of the same atoms. The surface's own atoms could move, but none was added or lost. A structure didn't count if a molecule had come off (but for a hydride that hydrogen bonds hold), if two like added atoms had bonded, if one lay among the held atoms, or if it stood over 6 Å above the starting top. DFT calculated 23 of them and relaxed 17, with PET-MAD-S choosing the optimiser's steps. The lowest in this cell needn't be the real surface's form, nor one that it can reach.", "known_errors": "This surface's values haven't been checked against measurements. On elemental metals, r²SCAN+rVV10 overbound 14 measured adatoms by a mean 12% of their bonds (0.41 eV), and RPBE erred by 5%. Against nine measured enthalpies of reactions among main-group gases, the bare electronic energies were off by a mean 2% (0.16 eV) in r²SCAN+rVV10, 8% in RPBE, 5% in rev-vdW-DF2 and 2% in HSE06. Against four of tungsten's fluorides, which also lack spin–orbit coupling, r²SCAN+rVV10 overbound by a mean 7% (0.9 eV). Removal energies haven't been checked against measurements, and aren't etch rates. They can jump by several eV between coverages, with how well the hole heals. Of about 1,600 whose remaining atoms another calculation also reached, a fifth were over 10% lower with the rest in its lowest known form. RPBE's removal energies can be far below the others'. In one test each on Si, TiN and HfO₂, relaxing the slabs in RPBE at its own volume raised them by 1, 5 and 19% (up to 0.65 eV), which closed under a fifth of that difference. A second search, twice as hard and from another seed, ended over 0.05 eV a cell above or below the first in 3 of 78 plain overlayers, and in 33 of 76 rebuilt layers. Those 33 differed by a median 3% of the mean reaction energy (0.04 eV), and four by over 10%. On the same structures and one k-point, VASP differed from our DFT code by a mean 0.7% in both 173 reaction energies (0.01 eV) and 100 removal energies (0.03 eV). Lower structures can still have been missed. A rebuilt layer's shift of levels depends on the structure that its search ended in, which all the methods share. In 76 such layers a second search moved it by a mean 22% (0.24 eV) in r²SCAN+rVV10, and by up to 2 eV, with a change of sign. It moved 78 plain overlayers' shifts by a mean 4%, and seven of those by 0.05 to 0.5 eV.", "lowest_structure_in_r²SCAN+rVV10": "Back bonds broken in the cell: 8. Added atoms that lie beneath a neighbour, other than H on N, O or a halogen: 0. Atoms other than H, N, O, S and halogens that lie over 1.2 Å from the starting places that they best match: 7 Si (up to 2.9 Å). Still whole: 0 of the 4 HCl. New bonds among the surface's own atoms: 4 Si–O. These changes count from the rearranged start. Of the back bonds of the surface as it was first made it breaks fewer (6), so some may only undo that rearrangement. Formed, and still on the surface: 1 H₂O.", "reaction_energies_eV (negative is downhill)": [{"reaction": "HCl(g) → HCl(surface, split or whole)", "mean_from_the_starting_surface": {"r²SCAN+rVV10": -1.28, "RPBE": -0.88, "rev-vdW-DF2": -1.18, "HSE06": -1.1}, "methods_on_its_sign": "they agree", "mean_from_2_to_4_in_the_cell": {"r²SCAN+rVV10": -0.69, "RPBE": -0.19, "rev-vdW-DF2": -0.62, "HSE06": -0.44}}], "taking_off_an_atom": {"about": "The energy to take one atom of the surface into the gas, alone or with ligands from within 5 Å. PET-MAD-S ranked up to 12 unlike atoms that have enough within that reach, mostly with only their own and the nearest others, and DFT relaxed what the easiest of those left behind. That had no further search, so each value is an upper bound on its reaction's energy in this cell. A lone atom was taken from a modified site. Bonds and moves are net changes, since a like atom can drop into the hole. Only these products were tried.", "from_this_surface": [{"leaves_as": "H₂O(g)", "its_unpaired_electrons_in_r²SCAN+rVV10": 0, "energy_eV": {"r²SCAN+rVV10": 0.89, "RPBE": 0.33, "rev-vdW-DF2": 0.84, "HSE06": 0.61}, "methods_on_the_sign": "they agree", "its_ligands": "It had 2 of its 2 ligands already.", "atoms_tried": 12, "largest_move_of_the_rest_Å": 1.73}]}, "the_modified_layer": {"about": "All in r²SCAN+rVV10, as means over each group. For the surface's own atoms, two numbers are the values before and after the modification. Bonds are judged by distance. A back bond joins two of the starting surface's atoms, other than H and terminal groups, and counts as broken once it's 25% longer or another atom has gone into it. ICOHP (more negative for a stronger covalent bond, and not a bond energy) and the bond order ICOBI come from our DFT code's own, still provisional projection, and compare only between bonds of the same elements. Bader's charges are left out where their basins are in doubt. Löwdin's depend on the projection, and show only trends.", "added_atoms": [{"atoms": "4 Cl, bonded to 1 Si", "height_over_those_Å": 1.03, "Bader_charge_e": -0.78, "Löwdin_charge_e": -0.23, "Cl–Si": {"length_Å": 2.026, "ICOHP_eV": -8.2, "ICOBI": 0.9}}, {"atoms": "4 H, bonded to 1 O", "height_over_those_Å": -0.11, "Bader_charge_e": 0.64, "Löwdin_charge_e": 0.41, "H–O": {"length_Å": 0.972, "ICOHP_eV": -9.38, "ICOBI": 0.75}}], "lowest_and_highest_added_atom_over_the_starting_top_Å": [-3.72, -0.49], "mean_distance_to_the_nearest_like_added_atom_Å": {"H": 2.27, "Cl": 3.88}, "the_surface's_atoms": [{"atoms": "2 O, bonded to 1 H of the added atoms", "rise_Å": 0.42, "Bader_charge_e": [-1.67, -1.49], "change_of_Löwdin_charge_e": 0.05, "back_bonds_an_atom": {"before": 2.0, "kept": 1.0, "broken": 1.0}, "kept_back_bonds": {"to": "Si", "length_Å": [1.631, 1.606], "ICOHP_eV": [-8.93, -9.33], "ICOBI": [0.757, 0.841]}}, {"atoms": "1 O, bonded to 2 H of the added atoms", "rise_Å": -0.33, "Bader_charge_e": [-1.66, -1.23], "change_of_Löwdin_charge_e": 0.14, "back_bonds_an_atom": {"before": 2.0, "kept": 0.0, "broken": 2.0}}, {"atoms": "4 Si, bonded to 1 Cl of the added atoms", "rise_Å": 0.32, "Bader_charge_e": [3.34, 3.29], "change_of_Löwdin_charge_e": -0.16, "back_bonds_an_atom": {"before": 3.8, "kept": 2.2, "broken": 1.5, "new": {"O": 0.5}}, "kept_back_bonds": {"to": "O", "length_Å": [1.633, 1.617], "ICOHP_eV": [-8.8, -8.84], "ICOBI": [0.754, 0.769]}}], "broken_back_bonds_in_the_cell": 8, "held_by_hydrogen_bonds_alone": {"H₂O": 1}}, "levels_eV": {"about": "The edges are the highest filled and lowest empty levels on the mesh, from the vacuum over the top face. The whole slab's are often states of its untreated back, so the upper half's take only levels with a third or more of their weight above about the starting slab's middle, and can jump by 1 eV or more as a level crosses that share. They are a thin slab's, which may be surface states, and aren't the bulk's ionisation energy or electron affinity.", "edges": {"r²SCAN+rVV10": {"before": {"whole_slab": [-8.29, -1.95], "upper_half": [-8.29, -1.95]}, "after": {"whole_slab": [-8.51, -2.12], "upper_half": [-8.51, -2.12]}}, "HSE06": {"before": {"whole_slab": [-9.2, -1.76], "upper_half": [-9.2, -1.76]}, "after": {"whole_slab": [-9.34, -1.94], "upper_half": [-9.34, -1.6]}}}, "rise_of_the_vacuum_level_over_the_held_atoms'_potential": {"r²SCAN+rVV10": 0.33, "RPBE": 0.33, "rev-vdW-DF2": 0.31, "HSE06": 0.32}}, "other_structures": {"others_that_r²SCAN+rVV10_relaxed_to_within_0.01_to_0.2_eV_a_cell": 0, "some_with_other_sites_or_bonds (which needn't be the next lowest)": [{"r²SCAN+rVV10_energy_above_this_one_eV_a_cell": 0.86, "added_atoms": "3 Cl bonded to 1 Si; 3 H bonded to 1 O; 1 Cl bonded to 1 H; 1 H bonded to 1 Cl. Broken bonds of the surface's own: 3. New ones: 1."}]}, "structure": {"about": "Relaxed in r²SCAN+rVV10, in Cartesian Å, and without its 44 deepest atoms.", "cell": [[12.048, 0.0, 0.0], [-0.184, 12.041, 0.0], [0.0, 0.0, 30.0]], "added": ["Cl 2.57 6.26 13.25", "Cl 11.89 1.18 11.87", "H 8.43 1.34 11.55", "H 6.88 7.07 11.47", "H 8.00 10.87 11.30", "Cl 9.71 4.47 11.23", "Cl 4.42 3.78 11.10", "H 7.98 10.05 10.01"], "others": ["H 7.50 3.39 12.05", "O 7.10 2.55 11.80", "O 7.60 6.44 11.62", "O 0.50 7.59 11.55", "Si 2.08 7.19 11.53", "O 3.00 8.50 11.33", "O 5.66 8.47 11.33", "O 8.98 0.58 11.30", "H 6.43 9.10 11.27", "O 7.71 10.02 10.94", "O 4.34 10.70 10.76", "O 9.98 7.39 10.74", "Si 8.84 6.23 10.64", "Si 4.33 9.09 10.63", "Si 5.97 2.58 10.62", "Si 10.41 0.72 10.56", "O 5.51 1.05 10.44", "Si 11.51 7.62 10.30", "O 2.32 6.19 10.27", "O 10.50 11.31 9.92", "Si 4.60 11.87 9.68", "O 11.73 9.04 9.57", "O 10.44 1.86 9.42", "O 11.93 6.39 9.30", "O 6.62 3.14 9.25", "O 8.38 6.05 9.09", "O 3.38 0.34 9.08", "O 4.27 8.78 9.03", "Si 1.41 5.97 8.94", "Si 11.47 10.48 8.92", "O 0.79 11.30 8.71", "O 5.56 11.32 8.47", "O 1.56 4.43 8.47", "O 6.66 7.94 8.45", "O 7.68 0.93 8.24", "Si 2.07 0.30 8.15", "O 8.11 10.44 8.11", "O 1.46 1.80 8.09", "Si 7.39 2.50 7.99", "Si 7.95 7.08 7.94", "Si 10.24 2.38 7.92", "Si 5.21 8.24 7.84", "O 8.84 3.20 7.79", "O 1.88 6.98 7.77", "Si 6.97 11.54 7.72", "O 9.20 8.08 7.71", "Si 1.03 3.24 7.52", "O 10.69 10.24 7.51", "O 11.46 3.34 7.48", "O 4.49 6.90 7.26", "Si 9.23 9.62 7.22"]}, "run_times": ["r²SCAN+rVV10 relaxation of the starting surface in our DFT code, with other functionals' single points, 2 runs (95 atoms): 413 to 640 s each on 16 vCPUs (AMD EPYC, Intel Xeon).", "r²SCAN+rVV10 relaxations of a gas in our DFT code, with other functionals' single points, 2 runs (2 to 3 atoms): 291 to 800 s each on 8 vCPUs (AMD EPYC).", "relaxations with the treatment undone, on the learned potential PET-MAD-S (1.6): 33 s on 16 vCPUs (AMD EPYC 9755).", "HSE06 single points in our DFT code, from r²SCAN+rVV10's states (95 atoms): 1,541 s on 32 vCPUs (AMD EPYC 9755).", "basin hopping on the learned potentials PET-MAD-XS and PET-MAD-S (1.6), 6 runs (103 atoms): 1,591 to 3,349 s each on 16 vCPUs (AMD EPYC, Intel Xeon).", "random changes to structures, with no calculation: 7 s on 4 vCPUs (AMD EPYC).", "relaxations with a learned potential, and not DFT, 5 runs (103 atoms): 1 to 35 s each on one shared H100.", "r²SCAN+rVV10 relaxations of a coverage's candidates in our DFT code, with other functionals' single points, 2 runs (103 atoms): 328 to 6,332 s each on 16 vCPUs (AMD EPYC, Intel Xeon).", "r²SCAN+rVV10 relaxations of the surfaces that products leave behind, in our DFT code, with other functionals' single points (100 atoms): 760 s on 16 vCPUs (Intel Xeon 6975P-C).", "HSE06 single points in our DFT code, from r²SCAN+rVV10's states (103 atoms): 53 s on one H100."]}